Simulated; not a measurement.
{"material": "amorphous La₅₉Si₄₁ oxide", "nominal_atomic_percent": {"La": 21.81, "O": 63.03, "Si": 15.16}, "how_its_cells_were_made": "The learned potential PET-MAD-S 1.6 cooled 6 melts of about 100 atoms (starting temperature 4000 to 4500 K) at 88 to 98 K/ps, with its pressure corrected to DFT's, to 45% of their starting temperature, and then to 300 K in a few ps. VASP, in r²SCAN+rVV10 without spin, then relaxed each glass's atoms and volume at 0 K. Springs kept the hot anions from pairing. So fast a quench leaves more disorder than a real glass has, and the composition may really crystallise or unmix.", "cells": 6, "density": {"method": "The volume that VASP's r²SCAN+rVV10 gave after the learned potential's quench.", "known_error": "It was 4% from the measured density (root mean square) in 45 oxide glasses and dense films.", "g_per_cm3": 5.06}, "thermal_conductivity": {"method": "Calculated by the harmonic theory of Allen and Feldman, in r²SCAN+rVV10 without spin, by our plane-wave PAW DFT code. That relaxed each cell's atoms again at its volume, to 0.003 eV/Å, and found its force constants by perturbation theory, at 500 eV and Γ. They were interpolated to 4×4×4 wavevectors, with the long-ranged forces of the Born charges. A mode's diffusivity sums its couplings to the others by the heat flux, and we gave that sum's delta function a Gaussian's standard deviation of 1 meV, which is four spacings of the lower half of the modes. The modes have Bose–Einstein statistics, and the structure is frozen at every temperature. Anharmonicity, the long free paths of sound waves, any electrons' heat and a film's interfaces are left out.", "known_error": "It usually reads low, and it failed its check on films. For about 55 bulk oxide glasses at room temperature, it gave a median 0.8 of the measured value, and 0.65 to 1.1 for eight in ten. About a quarter of those were measured as diffusivities, which we multiplied by our own heat capacities. For 19 oxide and nitride films the median was 0.8 too, but that range was 0.5 to 1.6, and it predicted the changes between one laboratory's films no better than assuming none. In–Zn and In–Ga–Zn oxides read 0.45 to 0.75, and no oxide of Hf or Zr could be checked. Other temperatures are nearly unchecked, and the cold values can be much lower still, as Si₃N₄'s was at 100 K.", "numerical_tests": "In tests on three to fourteen oxide cells each, other k-points, a higher cutoff or HSE06 moved the value at 300 K by under 2%. Twice the atoms moved Al₂O₃'s by 2%, and SiO₂'s by −1 ± 8%. VASP's force constants, with our own sum, agreed within 3% in two cells.", "cautions": ["Some of these results are doubtful; see the notes after them."], "at_300_k_w_per_m_k": 0.631, "its_standard_error_over_the_cells": 0.01, "by_cell_at_300_k_w_per_m_k": {"1": 0.611, "2": 0.594, "3": 0.649, "4": 0.634, "5": 0.64, "6": 0.658}, "thermal_diffusivity_at_300_k_mm2_per_s": 0.306, "by_temperature_w_per_m_k": {"100 K": 0.37, "150 K": 0.476, "200 K": 0.547, "250 K": 0.596, "300 K": 0.631, "400 K": 0.677, "500 K": 0.703, "600 K": 0.72}, "notes_on_the_results": {"cautions": ["In cell 6, some interpolated modes away from Γ are imaginary, and are left out."]}}, "minimum_thermal_conductivity": {"method": "Cahill and Pohl's formula, for comparison, with the speeds of sound from Voigt's averages of VASP's r²SCAN+rVV10 elastic constants. For those a learned potential proposed how the ions follow a strain.", "known_error": "For about 75 oxides and nitrides, the value at 300 K was a median 1.0 times the measured one, and 0.7 to 1.6 for eight in ten. Such cells' Young's moduli average about a fifth under the measured ones, so the speeds are probably a tenth low.", "longitudinal_and_transverse_speeds_km_per_s": [4.67, 2.3], "at_300_k_w_per_m_k": 0.79, "at_high_temperature_w_per_m_k": 0.86}, "thermodynamics": {"method": "Our harmonic sums over the same r²SCAN+rVV10 modes of our DFT code, at constant volume.", "known_error": "They weren't checked against measurements. They leave out anharmonicity, expansion, the glass transition and the configurational entropy.", "heat_capacity_j_per_g_k": {"100 K": 0.192, "150 K": 0.271, "200 K": 0.329, "250 K": 0.373, "300 K": 0.407, "400 K": 0.455, "500 K": 0.484, "600 K": 0.503}, "vibrational_entropy_at_300_k_j_per_k_and_mole_of_atoms": 21.2, "zero_point_energy_mev_per_atom": 73.5}, "vibrations": {"method": "Our sums over the same harmonic r²SCAN+rVV10 modes and Allen–Feldman diffusivities of our DFT code, with the cells pooled. A participation ratio is 1 where all atoms share a mode's energy equally.", "known_error": "They weren't checked against measurements. In four cells of various glasses, VASP's wavenumbers agreed within about 5 cm⁻¹ (root mean square). So small a cell describes the lowest band poorly, and overstates a localised mode's participation ratio.", "columns": ["per cent of the modes", "their mean diffusivity in mm²/s", "per cent of the conductivity at 300 K", "their mean participation ratio at Γ", "per cent of the infrared intensity at Γ, by the Born charges of every cell"], "by_wavenumber_per_cm": {"0 to 100": [12.2, 0.536, 29.1, 0.22, 1.7], "100 to 200": [20.4, 0.335, 29.3, 0.36, 11.9], "200 to 300": [16.0, 0.238, 15.2, 0.37, 15.4], "300 to 400": [11.4, 0.248, 10.1, 0.29, 9.5], "400 to 500": [11.3, 0.264, 9.1, 0.35, 11.7], "500 to 600": [8.5, 0.218, 5.0, 0.33, 4.8], "600 to 700": [1.3, 0.016, 0.0, 0.09, 0.7], "700 to 800": [1.5, 0.018, 0.0, 0.06, 2.0], "800 to 900": [6.6, 0.072, 0.6, 0.11, 16.4], "900 to 1000": [8.0, 0.161, 1.3, 0.14, 19.4], "1000 to 1100": [2.5, 0.182, 0.4, 0.08, 5.9], "1100 to 1200": [0.2, 0.053, 0.0, 0.02, 0.5]}}, "dielectric_response": {"method": "Perturbation theory in r²SCAN+rVV10 by our DFT code, on a shifted 2×2×2 mesh, with the ions' part from the harmonic modes at Γ. One soft mode can dominate that part in a cell, so these are medians over every cell.", "known_error": "These weren't themselves checked against measurements. In 356 oxide cells both constants were a median 2% above those of a method in VASP, whose static constant erred by about 25% against measured oxides. That one was 1.6 to 1.8 times too high for five of nine films with much La or Zr, and only 0.4 to 0.6 of the four highest measured constants, those of Nb₂O₅, SrTa₂O₆, LaLuO₃ and a bismuth borate.", "electronic_dielectric_constant": 3.49, "static_dielectric_constant": 17.2, "mean_born_charges_e": {"La": 4.05, "O": -2.16, "Si": 3.14}}, "run_times": ["r²SCAN+rVV10 relaxation, perturbation theory with a field and Allen–Feldman sums in our DFT code, 6 runs (100 to 103 atoms): 591 to 782 s each on 16 vCPUs (AMD EPYC)."]}